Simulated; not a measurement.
{"formula": "SrAg5Al2", "space_group": "Immm", "property": "orbital make-up of the electronic states", "method": {"name": "r²SCAN, with Löwdin's projections of the states", "program": "our DFT code", "known_error": "In our tests on 61 crystals, our DFT code and VASP agreed within 0.05 eV on a centre and 1 point on a share nine times in ten, but another choice of orbitals often changes a share by 10 to 60% of itself, and typically moves a centre by 0.1 eV, or by 0.3 for an early metal's d and 0.7 for a metal's p."}, "notes": ["Our DFT code projects the states on free atoms' orbitals, made orthogonal by Löwdin's method, and our own script averages over energy, so counts and shares are approximate.", "A shell's centre is the mean energy of the middle 80% of its filled states, over all its element's atoms, and its marks are the means around their 10% and 90% points. Its count includes its share of the bonds, so a formally empty shell has one too.", "Energies are from the Fermi level, and states are counted down to −12 eV, or −17 for Al 3p. A shell may have gaps between its marks, so its centre is a mean and needn't be a level. Weight in a distant band can pull a mark far out, and the centre too.", "Densities of states are of both spins, and are converged to about 5%, except beside narrow peaks and in dips. Those at the Fermi level are averaged over about 0.1 eV, so beside a steep edge they take in its tail.", "The rest of the states lies in shells that aren't named, such as most elements' outer s, or in no orbital, as between the atoms. Most metals' empty p shells aren't projected on, so their neighbours' counts and shares take in part of that weight.", "The empty d shell of Sr is projected on for the shares, and not for the counts.", "The d shell of Sr is wide enough to take in part of the neighbours' states, so its weight at the Fermi level can be too high."], "structure": {"cell": {"a": 4.141, "b": 7.495, "c": 10.606}, "sites": [["Sr", "2a", 0, 0, 0], ["Ag", "2d", 0.5, 0, 0.5], ["Ag", "8l", 0, 0.19, 0.3544], ["Al", "4j", 0.5, 0, 0.2533]], "relaxed_in": "r²SCAN", "starting_structure": "a calculated one from the Alexandria database"}, "values": {"filled_shells": {"Ag 4d": {"electrons_per_atom": 9.8, "centre_eV": -5.1, "lower_mark_eV": -6.1, "upper_mark_eV": -4.1}, "Al 3p": {"electrons_per_atom": 2.7, "centre_eV": -2.55, "lower_mark_eV": -6.0, "upper_mark_eV": -0.3}}, "states_at_the_fermi_level_per_eV_per_atom": 0.41, "mean_states_per_eV_per_atom_in_ranges_from_the_fermi_level": {"−1.5 to 0 eV": 0.41, "−0.3 to 0 eV": 0.45, "0 to 0.3 eV": 0.36, "0 to 1.5 eV": 0.36}, "shares_at_the_fermi_level_percent": {"Al 3p": 43, "Sr 4d": 20, "Ag 4d": 9, "the rest": 28}, "states_at_the_fermi_level_per_eV_per_atom_of_its_element": {"Sr 4d": 0.65, "Ag 4d": 0.06, "Al 3p": 0.7}}, "ground_state": {"method": "r²SCAN", "program": "our DFT code", "energy_above_hull_meV_per_atom": 96, "magnetic_order": "none"}, "notes_on_the_results": {"notes": ["Within 1.5 eV of the Fermi level the density of states, per eV and atom and averaged over about 0.1 eV, is highest (0.46) at −0.15 eV. Within 1.5 eV of the Fermi level it is lowest (0.27) at the upper end of that range."]}, "run_times": {"this_property": ["Our DFT code, r²SCAN single point with density of states, 2 runs (8 atoms, 10×10×10 k-mesh, 18×18×18 k-mesh for the density of states): 43 to 60 s each on 16 vCPUs (AMD EPYC).", "Of these, the runs added for the analysis of the shells (methods run: r²SCAN) used 11 vCPU-minutes.", "Of these, the runs added for the analysis of the Fermi level (methods run: r²SCAN) used 16 vCPU-minutes.", "A calculation may also rest on runs that weren't added for it."]}}